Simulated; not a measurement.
{"formula": "Rb2KMn2F7", "space_group": "I4/mmm", "property": "refractive index and optical absorption", "method": {"name": "r²SCAN+U by independent particles, moved to HSE06's gap, without excitons, local fields, phonons or spin–orbit coupling", "program": "dft", "known_error": "We have no test on magnets, and in our tests on 54 other crystals with direct gaps over 1.2 eV, it missed the refractive index measured below the gap by 3% on average."}, "notes": ["In a magnet one shift for all transitions is crude, and those within an ion's own shell, which colour many such crystals, are missing.", "The onsets share the error of HSE06's gap. We have no test on such salts of divalent manganese, and in our tests on ten ionic halides without moments, to which it gave 4 to 6 eV, HSE06 was 1.1 to 2.6 eV narrower than the measured band gap.", "The remaining notes are on the crystal's structure and ground state.", "In our tests on five chlorides and bromides, the gap in r²SCAN with a U was up to 1.5 eV too narrow. We have tested no fluoride, whose gap may be several eV too narrow.", "r²SCAN+U can choose the wrong magnetic order, or give one to a crystal that really has none."], "structure": {"cell": {"a": 4.219, "c": 22.184}, "sites": [["Rb", "4e", 0, 0, 0.1846], ["K", "2a", 0, 0, 0], ["Mn", "4e", 0, 0, 0.4052], ["F", "2b", 0, 0, 0.5], ["F", "4e", 0, 0, 0.3102], ["F", "8g", 0, 0.5, 0.0924]], "relaxed_in": "r²SCAN+U (U = 1.7 eV on Mn)", "starting_structure": "a calculated one from the Alexandria database"}, "values": {"refractive_index_at_long_wavelengths": 1.47, "electronic_permittivity": 2.17, "refractive_index_at_589_nm": 1.48, "birefringence_at_long_wavelengths": 0.001, "birefringence_at_589_nm": 0.001, "abbe_number": 78, "onset_of_direct_absorption_at_1_per_μm_eV": 6.66, "onset_above_band_gap_eV": 1.64, "onset_of_direct_absorption_at_10_per_μm_eV": 7.7, "direct_absorption_at_589_nm_per_μm": 0, "efficiency_of_an_ideal_solar_cell_0.5_μm_thick_by_direct_absorption_percent": 0.0}, "ground_state": {"method": "r²SCAN+U", "program": "dft", "energy_above_hull_meV_per_atom": 6, "magnetic_order": "antiferromagnetic"}, "notes_on_the_results": {"notes": ["Every transition is moved up by 1.02 eV, which makes the least direct gap 5.06 eV, as in HSE06. The band gap in HSE06 is 5.02 eV, and without phonons nothing is absorbed between the two.", "The transition across r²SCAN+U's least direct gap is forbidden or nearly so: its Kane energy 2|p|²/m is under 0.01 eV. No transition at that point up to 3.0 eV higher has a mean Kane energy of 1 eV.", "Direct absorption that is under 1 per μm, but can still matter in a thick piece, begins at the least direct gap of 5.06 eV.", "Some polarisation reaches 1 per μm at 6.48 eV, and at 6.71 eV all of them do, a spread of 0.24 eV. By axis, it is first reached at 6.71 eV across c and 6.48 eV along c.", "Up to 12 eV, the mean ε₂, smoothed by 0.1 eV, has peaks of 1.0 at 8.0 eV and 1.5 at 10.3 eV."]}, "run_times": {"this_property": ["HSE06 single point with band energies (24 atoms, 20 k-points, bands at 6 k-points, spin-polarised): 62 s on 16 vCPUs (Intel Xeon).", "r²SCAN+U single point with independent-particle optics (24 atoms, 100 k-points, 207 bands, k·p interpolation between the k-points, spin-polarised): 42 s on 16 vCPUs (AMD EPYC).", "r²SCAN+U single point with independent-particle optics (24 atoms, 100 k-points, 1 k-point for the optics, 65 empty bands, spin-polarised): 62 s on 16 vCPUs (Intel Xeon).", "Together these used 44 vCPU-minutes."]}}